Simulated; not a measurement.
{"formula": "La2Ti2SiO9", "space_group": "C2/m", "property": "point defect", "of": {"defect": "F on O's site", "site": ["O", "8j", 0.1605, 0.2604, 0.4819]}, "method": {"name": "r²SCAN supercell at one k-point, searched from several starting structures in PBEsol, corrected for its size, and set against HSE06's band edges", "program": "VASP 6.6.1, with our DFT code for the band edges and the permittivity, and pydefect 0.10.1 for the correction"}, "notes": ["Charges from +1 to −1 were calculated, in a supercell of 84 atoms whose images lie 9.6 Å apart. There, at one mean-value k-point, away from Γ, VASP relaxed eleven defect structures with PBEsol, and then, with r²SCAN, the best at each charge that the defect held. A relaxation stops, often at its first step in the second functional, once it is predicted to gain under 4 meV more in the first or 8 meV in the second, and that gain is counted. One that runs out of steps may have up to 50 meV left. The size correction (after Kumagai and Oba) uses a static permittivity of 26 to 40 by axis. Of three sites it is on the one that is lowest at a charge of +1, by 0.74 and 0.81 eV in PBEsol. Its other charges were started only there, and on another site its levels may differ. Of the seven sites that O has, only three were calculated.", "Only the nearest neighbours are listed, so longer bonds may be left out. In such a compound of Ti, HSE06's gap may be too wide as well as too narrow, and the levels' depths err with it. The edges' error also passes into the formation energies of charged states, and of those with a shallow or localised carrier.", "The remaining notes are on the crystal's structure and ground state.", "In a wide-gap oxide of Ti, V, Nb, Ta, Mo or W, the gap in r²SCAN is typically 0 to 15% below the measured edge of absorption, by our tests."], "caution": "Some of these results are doubtful; see the notes after them.", "structure": {"cell": {"a": 17.025, "b": 5.744, "c": 7.66, "beta": 111.09}, "sites": [["La", "4i", 0.1057, 0, 0.6947], ["La", "4i", 0.2114, 0, 0.3042], ["Ti", "4g", 0, 0.2412, 0], ["Ti", "4i", 0.4187, 0, 0.5523], ["Si", "4i", 0.3382, 0, 0.0208], ["O", "4h", 0, 0.2783, 0.5], ["O", "4i", 0.0242, 0, 0.1779], ["O", "4i", 0.2451, 0, 0.8695], ["O", "4i", 0.3463, 0, 0.2368], ["O", "4i", 0.4726, 0, 0.814], ["O", "8j", 0.1169, 0.2576, 0.0126], ["O", "8j", 0.1605, 0.2604, 0.4819]], "relaxed_in": "r²SCAN", "starting_structure": "a measured one from the Crystallography Open Database"}, "values": {"host_band_gap_eV": 4.25, "stable_charges": [1], "further_charges_may_be_stable": true, "transition_levels": [], "formation_energy_with_fermi_level_at_valence_band_top_eV": {"+1": -3.86}, "formation_energy_with_fermi_level_in_mid_gap_eV": -1.74, "growth_for_these_energies": {"favours_the_defect": "most", "chemical_potentials_from_elements_at_0_K_eV": {"F": -4.84, "O": -4.25}, "in_equilibrium_with": ["solid La₂Si₂O₇ from the Materials Project", "solid LaF₃ from the Materials Project", "solid La₂Ti₂O₇ from the Materials Project", "solid La₄Ti₉Si₄O₃₀ from the Materials Project"]}}, "ground_state": {"method": "r²SCAN", "program": "our DFT code", "energy_above_hull_meV_per_atom": 0, "magnetic_order": "none"}, "notes_on_the_results": {"notes": ["Aligned by the mean electrostatic potential, HSE06's valence-band top lies 0.67 eV below r²SCAN's, and its conduction-band bottom 0.51 eV above r²SCAN's, whose gap is 3.07 eV with the supercell's settings. Unless it is said below, a deep level stays put while those edges move, so its depth changes by that edge's shift.", "It isn't known whether the defect can turn negative.", "At a charge of +1, it has 1 Ti at 2.14 Å, 3 La at 2.48 to 2.80 Å and 1 O at 2.52 Å, where O had 1 Ti at 1.88 Å, 3 La at 2.39 to 2.62 Å and 1 O at 2.59 Å. At a charge of 0 the defect has the localised electron. 84% of its orbital is on one Ti. The Ti's 5 bonds to O, of 1.85 to 2.13 Å, lengthen by between 0.01 and 0.16 Å, and its bond to F, of 2.14 Å, shortens by 0.03 Å. Farther out, one O at 4.75 Å moves most, by 0.23 Å.", "The following capture's numbers are only for information, and aren't settled, since the energy of one of its two charges isn't. At a charge of 0 the defect can capture a hole from the valence-band top, which frees 3.90 eV. The atoms then move, by 2.8 amu^½ Å in mass-weighted distance, and give 0.97 eV to phonons, so the emission peaks at 2.93 eV. Of that relaxation, 0.32 eV is the correction for the cell's size, mostly for the ions' polarisation beyond it. The motion and its forces are only those within the cell. By the forces that set off that motion, the phonons' mean energy is 75 meV, and so the Huang–Rhys factor is 13. That makes the band 0.63 eV wide at half its height in the cold, and 0.67 eV at 300 K. The two states' parabolas cross 2.2 eV up, which is the classical barrier to capture without light. Any error in HSE06's gap passes into these energies.", "At a charge of −1 the extra electrons spread widely from each of the search's usual starting structures that settled in PBEsol, whose conduction band lies too low. So three distorted starting structures were relaxed again at a k-point where that band lies 0.10 eV higher. None gave a settled structure with those electrons localised in the gap. A DX centre isn't ruled out.", "An electron traps itself beside it by 0.36 eV, and in the perfect crystal by 0.62 eV, so the defect hardly binds it, and the energy and levels at a charge of 0 aren't counted.", "These numbers aren't settled, and are only for information. With the Fermi level at the valence-band top, the formation energy came out at 0.04 eV at a charge of 0. A localised carrier's energy is from an orbital of the distorted cell without it, and moves with its band edge from r²SCAN to HSE06. Counted from the valence-band top, the runs put the level (+1/0) at 3.90 eV.", "F₂ and O₂ are taken as no richer than at 1000 K and 1 bar, and all else is at 0 K. With the Fermi level less than 3.86 eV above the valence-band top its energy is below zero, so it would form until it had pushed the Fermi level back."], "on_the_method": {"known_error": "Twenty donors' levels were 0.15 eV from measured ones on average, but the seven deeper than 0.1 eV were 0.4 off and the worst 1.4; formation energies were 0.5 eV off for Schottky and Frenkel pairs, nearly all in halides, and a like calculation of neutral oxygen vacancies was 0.8 eV off."}}, "run_times": {"this_property": ["Our DFT code, r²SCAN single point (28 atoms, 36 k-points): 7 s on 16 vCPUs (AMD EPYC).", "Our DFT code, HSE06 single point with band energies (28 atoms, 16 k-points, bands at 2 k-points): 2.2 min on 16 vCPUs (AMD EPYC).", "Our DFT code, r²SCAN single point with band energies (28 atoms, 60 k-points, bands at 4 k-points): 20 s on 4 vCPUs (AMD EPYC 9R45).", "Our DFT code, r²SCAN DFPT Γ-point phonons, permittivity and Born charges with their ground state (28 atoms, 36 k-points, further k-points of its own for the field's response): 93 s on 16 vCPUs (AMD EPYC).", "pydefect, finite-size charge corrections, 14 runs: 2 to 3 s each on 4 vCPUs (Intel Xeon), summing to 31 s.", "Its runs, timed or not, include those on the perfect crystal, and any on an element, but not those behind its hull of competing phases."]}}